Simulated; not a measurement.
{"formula": "Na2AlCrO4", "space_group": "P2/m", "property": "Bader charges", "method": {"name": "r²SCAN+U (U = 1 eV on Cr), with Bader's analysis of the density", "program": "our DFT code", "known_error": "In our tests on over 100 crystals, our DFT code's and VASP's mean charges of an element differed by 0.01 e in the median, and by about 0.3 e at most, in perchlorates, where our DFT code's match a calculation with all the electrons."}, "notes": ["Sites are numbered by element in the order of the structure's list, and are given only where an element's atoms differ by 0.05 e or more.", "A Bader charge is not an oxidation state: in a salt it's usually smaller, and in an alloy it also counts how the atoms share the space.", "Our own script averages the atoms' charges, and gives any maximum of the density on a bond between two like atoms of a non-metal or metalloid to those atoms.", "The remaining notes are on the crystal's structure and ground state.", "In our tests on oxides, the gap in r²SCAN with a U missed measured ones by 0.5 eV on average, and was about as often too wide as too narrow.", "r²SCAN+U can choose the wrong magnetic order, or give one to a crystal that really has none."], "values": {"mean_charges_e": {"Na": 0.86, "Al": 2.57, "Cr": 1.82, "O": -1.53}, "charges_of_unlike_sites_e": {"O1": -1.59, "O2": -1.47}, "mean_basin_volumes_Å3": {"Na": 7.4, "Al": 3.3, "Cr": 7.8, "O": 13.1}}, "structure": {"cell": {"a": 5.085, "b": 2.914, "c": 5.545, "beta": 107.58}, "sites": [["Na", "1a", 0, 0, 0], ["Na", "1e", 0.5, 0.5, 0], ["Al", "1f", 0, 0.5, 0.5], ["Cr", "1g", 0.5, 0, 0.5], ["O", "2m", 0.2219, 0, 0.6923], ["O", "2n", 0.2569, 0.5, 0.3047]], "relaxed_in": "r²SCAN+U (U = 1 eV on Cr)", "starting_structure": "a calculated one from the Alexandria database"}, "ground_state": {"method": "r²SCAN+U", "program": "our DFT code", "energy_above_hull_meV_per_atom": 18, "magnetic_order": "antiferromagnetic"}, "run_times": {"this_property": ["Our DFT code, r²SCAN+U single point with Bader charges (16 atoms, 240 k-points, spin-polarised): 20 s on 16 vCPUs (AMD EPYC)."]}}